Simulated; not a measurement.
{"formula": "BaCuVS3", "space_group": "Cmcm", "property": "orbital make-up of the electronic states", "method": {"name": "r²SCAN, with Löwdin's projections of the states", "program": "our DFT code", "known_error": "In our tests on 61 crystals, our DFT code and VASP agreed within 0.05 eV on a centre and 1 point on a share nine times in ten, but another choice of orbitals often changes a share by 10 to 60% of itself, and typically moves a centre by 0.1 eV, or by 0.3 for an early metal's d and 0.7 for a metal's p."}, "notes": ["Our DFT code projects the states on free atoms' orbitals, made orthogonal by Löwdin's method, and our own script averages over energy, so counts and shares are approximate.", "A shell's centre is the mean energy of the middle 80% of its filled states, over all its element's atoms, and its marks are the means around their 10% and 90% points. Its count includes its share of the bonds, so a formally empty shell has one too.", "Energies are from the Fermi level, and states are counted down to −12 eV, or −17 for Ba 5p, V 3d and S 3p. A shell may have gaps between its marks, so its centre is a mean and needn't be a level. Weight in a distant band can pull a mark far out, and the centre too.", "Densities of states are of both spins, and are converged to about 5%, except beside narrow peaks and in dips. Those at the Fermi level are averaged over about 0.1 eV, so beside a steep edge they take in its tail.", "The rest of the states lies in shells that aren't named, such as most elements' outer s, or in no orbital, as between the atoms. Most metals' empty p shells aren't projected on, so their neighbours' counts and shares take in part of that weight.", "The empty d shell of Ba is projected on for the shares, and not for the counts.", "The d shell of Ba is wide enough to take in part of the neighbours' states, so its weight at the Fermi level can be too high.", "These states are calculated without spin–orbit coupling, which would split Ba 5p.", "The remaining notes are on the crystal's structure and ground state.", "r²SCAN can give a metal moments that are too large, or that the real one lacks, and can choose the wrong order."], "caution": "The crystal's structure or ground state is in some doubt; see the notes after the results.", "values": {"filled_shells": {"Ba 5p": {"electrons_per_atom": 6.0, "centre_eV": -13.17, "lower_mark_eV": -14.3, "upper_mark_eV": -12.2}, "Cu 3d": {"electrons_per_atom": 9.6, "centre_eV": -2.61, "lower_mark_eV": -4.3, "upper_mark_eV": -1.0}, "V 3d": {"electrons_per_atom": 3.6, "centre_eV": -1.96, "lower_mark_eV": -5.1, "upper_mark_eV": -0.5}, "S 3p": {"electrons_per_atom": 5.0, "centre_eV": -3.49, "lower_mark_eV": -5.4, "upper_mark_eV": -1.1}}, "states_at_the_fermi_level_per_eV_per_atom": 0.08, "mean_states_per_eV_per_atom_in_ranges_from_the_fermi_level": {"−1.5 to 0 eV": 0.7, "−0.3 to 0 eV": 0.2, "0 to 0.3 eV": 0.12, "0 to 1.5 eV": 0.15}, "shares_at_the_fermi_level_percent": {"V 3d": 53, "S 3p": 29, "Cu 3d": 15, "Ba 5d": 1, "the rest": 2}, "states_at_the_fermi_level_per_eV_per_atom_of_its_element": {"Ba 5d": 0.006, "Cu 3d": 0.073, "V 3d": 0.26, "S 3p": 0.046}}, "structure": {"cell": {"a": 3.835, "b": 13.366, "c": 9.451}, "sites": [["Ba", "4c", 0, 0.2509, 0.25], ["Cu", "4c", 0, 0.5301, 0.25], ["V", "4a", 0, 0, 0], ["S", "4c", 0, 0.9372, 0.25], ["S", "8f", 0, 0.3784, 0.5479]], "relaxed_in": "r²SCAN", "starting_structure": "a calculated one from the Alexandria database"}, "ground_state": {"method": "r²SCAN", "program": "our DFT code", "energy_above_hull_meV_per_atom": 21, "magnetic_order": "ferromagnetic", "kind_of_order_is_decided_in_this_method": false}, "notes_on_the_results": {"notes": ["Within 1.5 eV of the Fermi level the density of states, per eV and atom and averaged over about 0.1 eV, is highest (1.14) at −1.05 eV. It stays above half of that from −2.48 to −0.48 eV, which reaches beyond those 1.5 eV. Unaveraged, it is under 0.002, as in a gap or a very light band, from about +0.68 to +1.08 eV.", "The remaining notes are on the crystal's structure and ground state.", "The magnetic order is undecided, since the lowest states are too close to rank with confidence.", "The ground state's bands, in r²SCAN, touch or overlap only slightly, and that functional can close a real gap."]}, "run_times": {"this_property": ["Our DFT code, r²SCAN single point with density of states, 2 runs (12 atoms, 400 k-points, 2,268-point k-mesh for the density of states, spin-polarised): 97 to 99 s each on 16 vCPUs (AMD EPYC).", "Of these, the runs added for the analysis of the shells (methods run: r²SCAN) used 26 vCPU-minutes.", "Of these, the runs added for the analysis of the Fermi level (methods run: r²SCAN) used 26 vCPU-minutes.", "A calculation may also rest on runs that weren't added for it."]}}